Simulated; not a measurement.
{"formula": "SrMg2TcN4", "space_group": "Pmn2_1", "property": "refractive index and optical absorption", "method": {"name": "r²SCAN by independent particles, moved to HSE06's gap, without excitons, local fields, phonons or spin–orbit coupling", "program": "dft", "known_error": "We have no test on magnets, and in our tests on 54 other crystals with direct gaps over 1.2 eV, it missed the refractive index measured below the gap by 3% on average."}, "notes": ["The onsets share the error of HSE06's gap. In our one test on a magnet of a 4d or 5d metal HSE06's gap was about 2 eV wider than the measured one, and in 44 magnetic insulators of 3d metals it missed by 0.7 eV on average.", "The remaining notes are on the crystal's structure and ground state.", "r²SCAN can choose the wrong magnetic order, or give one to a crystal that really has none."], "caution": "Some of these results are doubtful; see the notes after them.", "structure": {"cell": {"a": 7.441, "b": 5.71, "c": 5.476}, "sites": [["Sr", "2a", 0, 0.1832, 0], ["Mg", "4b", 0.2466, 0.3246, 0.4847], ["Tc", "2a", 0, 0.8027, 0.4752], ["N", "2a", 0, 0.1293, 0.521], ["N", "2a", 0, 0.7597, 0.1399], ["N", "4b", 0.1989, 0.6624, 0.6118]], "relaxed_in": "r²SCAN", "starting_structure": "a calculated one from the Alexandria database"}, "values": {"refractive_index_at_long_wavelengths": 2.54, "electronic_permittivity": 6.48, "refractive_index_at_589_nm": 2.06, "refractive_index_at_589_nm_by_polarisation": {"along a": 1.98, "along b": 2.27, "along c": 2.0}, "birefringence_at_long_wavelengths": 0.099, "birefringence_at_589_nm": 0.383, "abbe_number": null, "onset_of_direct_absorption_at_1_per_μm_eV": 1.4, "onset_above_band_gap_eV": 0.02, "onset_of_direct_absorption_at_10_per_μm_eV": 1.51, "direct_absorption_at_589_nm_per_μm": 14, "efficiency_of_an_ideal_solar_cell_0.5_μm_thick_by_direct_absorption_percent": 30.9}, "ground_state": {"method": "r²SCAN", "program": "dft", "energy_above_hull_meV_per_atom": 23, "magnetic_order": "antiferromagnetic"}, "notes_on_the_results": {"notes": ["Every transition is moved up by 1.06 eV, which makes the least direct gap 1.39 eV, as in HSE06. That is also its band gap, to within 0.02 eV.", "The transition across r²SCAN's least direct gap is weak: its Kane energy 2|p|²/m is 0.01 eV, as a mean over polarisations (0.03 along a, 0.00 along b and 0.01 along c). Several states lie at each end, and the Kane energy is summed over those at one end. No transition at that point up to 3.0 eV higher has a mean Kane energy of 1 eV.", "The polarisations' onsets lie close together: their spread, from where one reaches 1 per μm to where all do, is 0.03 eV.", "Up to 8 eV, the mean ε₂, smoothed by 0.1 eV, has 5 peaks, of which the lowest in energy and the most prominent are 4.7 at 1.6 eV, 5.4 at 4.6 eV, 6.9 at 6.3 eV and 8.1 at 7.7 eV.", "Light of 589 nm lies above the direct gap, so the index there is the real part of a complex one, which we haven't tested and which can change fast with the wavelength. The mean index doesn't rise from 656 nm to 486, where it is 2.46 and 2.23, so it has no Abbe number.", "Sunlight (AM1.5G) offers 33.8 mA/cm² above the band gap of 1.38 eV, of which a film 500 nm thick on a mirror, with no reflection at its front, absorbs 31.1. With only the radiative loss of a perfect absorber with that gap, a film's efficiency would be 30.9%. That is as uncertain as the absorption near the edge.", "The shift exceeds the gap that it corrects, so the strength of the absorption near the edge is uncertain. Where that absorption is strong, the index is uncertain too, even at long wavelengths. In a magnet one shift for all transitions is crude, and those within an ion's own shell, which colour many such crystals, are missing.", "The order of its spins splits polarisations that the given structure makes alike, so the spread of the onsets is unsure, and the birefringence may owe something to that order.", "HSE06 can hold up moments and open a false gap in a compound of a 4d or 5d metal that is really a metal, as many ruthenates and molybdates are.", "The remaining notes are on the crystal's structure and ground state.", "Without a U, the gap in r²SCAN of a compound with moments on an open d shell can be several times too narrow."]}, "run_times": {"this_property": ["HSE06 single point with band energies (32 atoms, 16 k-points, bands at 5 k-points, spin-polarised): 3.9 min on 16 vCPUs (Intel Xeon).", "r²SCAN single point with independent-particle optics (32 atoms, 200 k-points, 100-point k-mesh for the optics, 268 bands, k·p interpolation between the k-points, spin-polarised): 7.8 min on 16 vCPUs (Intel Xeon).", "r²SCAN single point with independent-particle optics (32 atoms, 200 k-points, 1 k-point for the optics, 77 empty bands, spin-polarised): 3.4 min on 16 vCPUs (Intel Xeon).", "Together these used 4.0 vCPU-hours."]}}